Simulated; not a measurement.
{"formula": "K2NaCo2F7", "space_group": "C2", "property": "refractive index and optical absorption", "method": {"name": "r²SCAN+U by independent particles, moved to HSE06's gap, without excitons, local fields, phonons or spin–orbit coupling", "program": "dft", "known_error": "We have no test on magnets, and in our tests on 54 other crystals with direct gaps over 1.2 eV, it missed the refractive index measured below the gap by 3% on average."}, "notes": ["In a magnet one shift for all transitions is crude, and those within an ion's own shell, which colour many such crystals, are missing.", "The onsets share the error of HSE06's gap. In our tests on 44 magnetic insulators of 3d metals, HSE06 missed the measured gap, mostly an edge of absorption, by 0.7 eV on average, and was usually too wide.", "The remaining notes are on the crystal's structure and ground state.", "The crystal's structure is within 0.1 Å of space group Imm2.", "In our tests on five chlorides and bromides, the gap in r²SCAN with a U was up to 1.5 eV too narrow. We have tested no fluoride, whose gap may be several eV too narrow.", "r²SCAN+U can choose the wrong magnetic order, or give one to a crystal that really has none.", "With a U, an order of the d orbitals can distort a crystal far more than it really does."], "structure": {"cell": {"a": 21.363, "b": 4.051, "c": 4.044, "beta": 100.68}, "sites": [["K", "4c", 0.1835, 0, 0.1832], ["Na", "2a", 0, 0.8604, 0], ["Co", "4c", 0.0959, 0.4924, 0.6], ["F", "2b", 0, 0.5314, 0.5], ["F", "4c", 0.0924, 0.5035, 0.0962], ["F", "4c", 0.0933, 0.9948, 0.599], ["F", "4c", 0.1923, 0.4888, 0.6955]], "relaxed_in": "r²SCAN+U (U = 2.3 eV on Co)", "starting_structure": "a calculated one from the Alexandria database"}, "values": {"refractive_index_at_long_wavelengths": 1.45, "electronic_permittivity": 2.1, "refractive_index_at_589_nm": 1.46, "birefringence_at_long_wavelengths": 0.003, "birefringence_at_589_nm": 0.003, "abbe_number": 73, "onset_of_direct_absorption_at_1_per_μm_eV": 6.1, "onset_above_band_gap_eV": 0.99, "onset_of_direct_absorption_at_10_per_μm_eV": 7.22, "direct_absorption_at_589_nm_per_μm": 0, "efficiency_of_an_ideal_solar_cell_0.5_μm_thick_by_direct_absorption_percent": 0.0}, "ground_state": {"method": "r²SCAN+U", "program": "dft", "energy_above_hull_meV_per_atom": 52, "magnetic_order": "antiferromagnetic"}, "notes_on_the_results": {"notes": ["Every transition is moved up by 1.18 eV, which makes the least direct gap 5.10 eV, as in HSE06. That is also its band gap.", "The transition across r²SCAN+U's least direct gap is forbidden or nearly so: its Kane energy 2|p|²/m is under 0.01 eV. No transition at that point up to 3.0 eV higher has a mean Kane energy of 1 eV.", "Direct absorption that is under 1 per μm, but can still matter in a thick piece, begins at the least direct gap of 5.10 eV.", "Some polarisation reaches 1 per μm at 6.08 eV, and at 6.26 eV all of them do, a spread of 0.18 eV. The first polarisation lies at 17° from a and the last perpendicular to the ab plane, 73° apart. In between, the strongest absorption falls back to 1.3 per μm, at 6.22 eV.", "Up to 12 eV, the mean ε₂, smoothed by 0.1 eV, has peaks of 1.4 at 7.5 eV, 1.1 at 9.9 eV and 1.2 at 11.0 eV.", "The remaining notes are on the crystal's structure and ground state.", "The crystal's relaxation began in space group I4/mmm with 12 atoms in the primitive cell, and didn't keep that symmetry."]}, "run_times": {"this_property": ["HSE06 single point with band energies (24 atoms, 24 k-points, bands at 6 k-points, spin-polarised): 4.8 min on 16 vCPUs (Intel Xeon).", "r²SCAN+U single point with independent-particle optics (24 atoms, 120 k-points, 60-point k-mesh for the optics, 204 bands, k·p interpolation between the k-points, spin-polarised): 3.9 min on 16 vCPUs (Intel Xeon).", "r²SCAN+U single point with independent-particle optics (24 atoms, 120 k-points, 1 k-point for the optics, 62 empty bands, spin-polarised): 5.5 min on 16 vCPUs (Intel Xeon).", "Together these used 3.8 vCPU-hours."]}}